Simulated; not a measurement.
{"formula": "PtAg5Au4", "space_group": "P4/mmm", "property": "relaxed structure and formation energy", "method": {"name": "r²SCAN", "program": "dft", "known_error": "On alloys and other crystals with few anions or none in our tests, it missed measured formation enthalpies by 0.05 eV per atom and volumes by 1.5% on average. Its competing phases and elements may have used any of our builds. Put on one zero, their energies agreed within 0.13 meV per atom in nine of ten, but about one magnetic run in fifty ended in another state."}, "notes": ["A learned potential took the relaxation's first steps, and DFT finished it. No distortion of lower symmetry was looked for, except any that an order of spins or orbitals brings, so the crystal may be unstable against one.", "The values with spin–orbit coupling rest on a further run, with no atom moved. All the others leave it out.", "The hull is built from a list of measured and predicted phases of these elements, in the same method. Most of those were relaxed by a learned potential and then loosely by DFT, which in a few left the potential's cell as it was.", "In our tests the cohesive energies of 22 transition metals missed by 0.4 eV per atom on average, and a compound carries its elements' errors in proportion.", "The states at the Fermi level are averaged over about 0.1 eV.", "A label such as Ag1 counts that element's sites, in the structure's order.", "The formation energy is relative to fcc Pt, fcc Ag and fcc Au.", "Our list of phases has no other structure of this formula, so none was compared."], "structure": {"cell": {"a": 2.859, "c": 20.917}, "sites": [["Pt", "1a", 0, 0, 0], ["Ag", "1d", 0.5, 0.5, 0.5], ["Ag", "2h", 0.5, 0.5, 0.0958], ["Ag", "2h", 0.5, 0.5, 0.2977], ["Au", "2g", 0, 0, 0.1967], ["Au", "2g", 0, 0, 0.3989]], "relaxed_in": "r²SCAN", "before_relaxation": {"source": "a calculated one from the Alexandria database", "space_group": "P4/mmm", "cell": {"a": 2.91, "c": 20.82}, "sites": [["Pt", "1a", 0, 0, 0], ["Ag", "1d", 0.5, 0.5, 0.5], ["Ag", "2h", 0.5, 0.5, 0.0958], ["Ag", "2h", 0.5, 0.5, 0.2979], ["Au", "2g", 0, 0, 0.197], ["Au", "2g", 0, 0, 0.3991]]}}, "values": {"formation_energy_eV_per_atom": -0.064, "energy_above_hull_meV_per_atom": 16, "cohesive_energy_eV_per_atom": 3.44, "band_gap_eV": 0.0, "states_at_fermi_level_per_eV_per_atom": 0.28, "unenhanced_sommerfeld_coefficient_mJ_per_K2_per_mol_of_atoms": 0.66, "density_g_per_cm3": 14.78, "volume_Å3_per_atom": 17.1, "magnetic_order": "none", "formation_energy_with_spin_orbit_eV_per_atom": -0.058, "band_gap_with_spin_orbit_eV": 0.0, "states_at_fermi_level_with_spin_orbit_per_eV_per_atom": 0.29, "dimensions_of_bonding": 3, "is_polar": false, "nearest_neighbours_Å": {"Pt–Ag": 2.85, "Ag–Ag": 2.86, "Au–Au": 2.86}, "neighbours": {"Pt": "8 Ag at 2.85 Å and 4 Pt at 2.86 Å [cuboctahedron]", "Ag1": "4 Ag at 2.86 Å and 8 Au at 2.93 Å [cuboctahedron]", "Ag2": "4 Pt at 2.85 Å, 4 Ag at 2.86 Å and 4 Au at 2.92 Å [cuboctahedron]", "Ag3": "4 Ag at 2.86 Å and 8 Au (4 at 2.92 and 4 at 2.93 Å) [cuboctahedron]", "Au1": "4 Au at 2.86 Å and 8 Ag at 2.92 Å [cuboctahedron]", "Au2": "4 Au at 2.86 Å and 8 Ag at 2.93 Å [cuboctahedron]"}, "lowest_mixture_of_other_formulas": [{"formula": "AgAu", "space_group": "P4/mmm", "share_of_atoms": 0.8, "formation_energy_eV_per_atom": -0.079, "structure_is_by_analogy": true}, {"formula": "PtAg", "space_group": "R-3m", "share_of_atoms": 0.2, "formation_energy_eV_per_atom": -0.082, "structure_is_from": "the Materials Project"}], "energy_above_that_mixture_meV_per_atom": 16}, "notes_on_the_results": {"notes": ["No lower state came from starting with parallel or opposed spins."]}, "run_times": {"relaxation_and_ground_state": ["The learned potential PET-MAD, first guess at the structure, which DFT may not use (10 atoms): 10 s on 4 vCPUs (AMD EPYC).", "r²SCAN single point, 9 runs: from 9 s (10 atoms, 196 k-points, light settings) to 46 s (20 atoms, 98 k-points, spin-polarised, light settings) on 4 vCPUs (AMD EPYC), summing to 2.9 min.", "r²SCAN single point, 3 runs (20 atoms, spin-polarised, light settings): from 10 s (121 k-points) to 20 s (98 k-points) on 16 vCPUs (AMD EPYC), summing to 47 s.", "r²SCAN relaxation (10 atoms, 242 k-points, 6 steps): 15 s on 16 vCPUs (AMD EPYC).", "r²SCAN single point with band energies (10 atoms, 256 k-points, bands at 147 k-points): 9 s on 16 vCPUs (AMD EPYC).", "r²SCAN single point with density of states (10 atoms, 98 k-points, 784-point k-mesh for the density of states): 21 s on 4 vCPUs (AMD EPYC).", "r²SCAN+SOC single point with density of states (10 atoms, 98 k-points, 784-point k-mesh for the density of states): 22 s on 16 vCPUs (AMD EPYC).", "Together these used 38 vCPU-minutes."]}}